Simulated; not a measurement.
{"formula": "CrRh", "space_group": "Pmma", "property": "orbital make-up of the electronic states", "method": {"name": "r²SCAN, with Löwdin's projections of the states", "program": "our DFT code", "known_error": "In our tests on 61 crystals, our DFT code and VASP agreed within 0.05 eV on a centre and 1 point on a share nine times in ten, but another choice of orbitals often changes a share by 10 to 60% of itself, and typically moves a centre by 0.1 eV, or by 0.3 for an early metal's d and 0.7 for a metal's p."}, "notes": ["Our DFT code projects the states on free atoms' orbitals, made orthogonal by Löwdin's method, and our own script averages over energy, so counts and shares are approximate.", "A shell's centre is the mean energy of the middle 80% of its filled states, over all its element's atoms, and its marks are the means around their 10% and 90% points. Its count includes its share of the bonds, so a formally empty shell has one too.", "Energies are from the Fermi level, and states are counted down to −12 eV, or −17 for Cr 3d. A shell may have gaps between its marks, so its centre is a mean and needn't be a level. Weight in a distant band can pull a mark far out, and the centre too.", "Densities of states are of both spins, and are converged to about 5%, except beside narrow peaks and in dips. Those at the Fermi level are averaged over about 0.1 eV, so beside a steep edge they take in its tail.", "The rest of the states lies in shells that aren't named, such as most elements' outer s, or in no orbital, as between the atoms. Most metals' empty p shells aren't projected on, so their neighbours' counts and shares take in part of that weight.", "The remaining notes are on the crystal's structure and ground state.", "r²SCAN can give a metal moments that are too large, or that the real one lacks, and can choose the wrong order.", "r²SCAN's large moments on Cr made several metals' volumes over 5% too large in our tests."], "caution": "The crystal's structure or ground state is in some doubt; see the notes after the results.", "values": {"filled_shells": {"Cr 3d": {"electrons_per_atom": 4.9, "centre_eV": -2.24, "lower_mark_eV": -4.6, "upper_mark_eV": -0.6}, "Rh 4d": {"electrons_per_atom": 8.3, "centre_eV": -3.05, "lower_mark_eV": -4.9, "upper_mark_eV": -1.0}}, "states_at_the_fermi_level_per_eV_per_atom": 0.85, "mean_states_per_eV_per_atom_in_ranges_from_the_fermi_level": {"−1.5 to 0 eV": 1.21, "−0.3 to 0 eV": 0.62, "0 to 0.3 eV": 0.88, "0 to 1.5 eV": 0.73}, "shares_at_the_fermi_level_percent": {"Cr 3d": 49, "Rh 4d": 39, "the rest": 12}, "states_at_the_fermi_level_per_eV_per_atom_of_its_element": {"Cr 3d": 0.82, "Rh 4d": 0.67}}, "structure": {"cell": {"a": 4.297, "b": 2.736, "c": 4.591}, "sites": [["Cr", "2e", 0.25, 0, 0.1794], ["Rh", "2f", 0.25, 0.5, 0.6856]], "relaxed_in": "r²SCAN", "starting_structure": "a calculated one from the Alexandria database"}, "ground_state": {"method": "r²SCAN", "program": "our DFT code", "energy_above_hull_meV_per_atom": 0, "magnetic_order": "antiferromagnetic"}, "notes_on_the_results": {"notes": ["Within 1.5 eV of the Fermi level the density of states, per eV and atom and averaged over about 0.1 eV, is highest (1.67) at −0.90 eV. Within 1.5 eV of the Fermi level it is lowest (0.38) at +1.40 eV.", "The remaining notes are on the crystal's structure and ground state.", "In its magnetic order, a distortion strains the crystal by up to 0.7% and shifts atoms by up to 0.04 Å, which is averaged out in the structure that is given."]}, "run_times": {"this_property": ["Our DFT code, r²SCAN single point with density of states (8 atoms, 9×9×9 k-mesh, 16×16×16 k-mesh for the density of states, spin-polarised): 62 s on 16 vCPUs (AMD EPYC)."]}}